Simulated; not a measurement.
{"formula": "HgGa2Se4", "space_group": "I-4", "property": "an insulator's quasiparticle gap, as photoemission measures it", "method": {"name": "G₀W₀, starting from the crystal as relaxed in r²SCAN+rVV10", "program": "dft", "settings": {"start": "r²SCAN"}, "as_run": ["G₀W₀ from r²SCAN, by the DFT code, on the structure that r²SCAN+rVV10 relaxed in the DFT code, with the screening's full dependence on frequency and without spin–orbit coupling or phonons."], "by_quantity": ["band gap, least direct gap: G₀W₀ from r²SCAN"], "in_general": "One step of many-body perturbation theory corrects a starting functional's band edges for screened exchange and correlation. Excitons, phonons and spin–orbit coupling, which usually lower absorption edges, are left out. Started from r²SCAN it averaged 0.1 eV above 24 simple solids' measured gaps, and started from HSE06 0.3, scattering by 0.2. From r²SCAN, shallow filled d levels left gaps too narrow, by 1.4 eV in CuCl and 0.5 in ZnO, probably partly because our basis is incomplete. The DFT code calculates the quasiparticle levels. Our own scripts extrapolate them in plane waves and k-points, interpolate the corrections onto the crystal's denser bands, and for heavy atoms may estimate spin–orbit coupling from its effect in r²SCAN."}, "notes": ["G₀W₀ from r²SCAN, by the DFT code, on the structure that r²SCAN+rVV10 relaxed in the DFT code, with the screening's full dependence on frequency and without spin–orbit coupling or phonons."], "structure": {"cell": {"a": 5.756, "c": 10.782}, "sites": [["Hg", "2a", 0, 0, 0], ["Ga", "2b", 0, 0, 0.5], ["Ga", "2c", 0, 0.5, 0.25], ["Se", "8g", 0.2227, 0.24, 0.64]], "relaxed_in": "r²SCAN+rVV10", "starting_structure": "a calculated one from the Materials Project"}, "values": {"band_gap_by_G₀W₀_from_r²SCAN_in_eV": 2.13, "least_direct_gap_by_G₀W₀_from_r²SCAN_in_eV": 2.13, "excess_of_the_least_direct_gap_over_the_band_gap_by_G₀W₀_from_r²SCAN_in_eV": 0}, "notes_on_the_results": {"notes": ["Band gap by G₀W₀: 2.13 eV, direct, at Γ.", "In r²SCAN without rVV10, G₀W₀'s two edge states lie 1.44 eV apart. With bare exact exchange in place of r²SCAN's exchange and correlation they would lie 7.0 eV apart, so screening takes back 4.8 eV. The quasiparticles' weights Z are 0.77 at the top and 0.79 at the bottom.", "Convergence: 64 k-points, with the screening and the empty bands cut off at 100 eV, give an unconverged 2.08 eV. Extrapolating the mesh, from 32 and 64 points, changes that by +0.02 eV. Extrapolating the basis, by runs with harder PAW files and cutoffs of up to 260 eV on a coarser mesh, and by a remainder that is fitted to higher cutoffs in small cells, changes it by +0.03 eV. The numerical error is about ±0.06 eV, mostly from the basis.", "Spin–orbit coupling narrows r²SCAN's gap by 0.12 eV, and with its effect on each edge G₀W₀ would give about 2.00 eV."], "on_the_method": {"caveats": ["The numerical error is about ±0.06 eV, mostly from the basis."], "uncertainty_of_the_calculation": {"band gap": "0.06 eV"}}}, "run_times": {"this_calculation": ["G₀W₀@r²SCAN quasiparticle energies with their ground state, 5 runs (7 atoms): from 9 s (4 k-points, 461 bands, 100 eV screening cutoff) to 70 s (4 k-points, 1,763 bands, 260 eV screening cutoff) on 4 vCPUs (Intel Xeon), summing to 2.6 min.", "G₀W₀@r²SCAN quasiparticle energies with their ground state (7 atoms, 4×4×4 k-mesh, 461 bands, 100 eV screening cutoff): 49 s on 16 vCPUs (Intel Xeon).", "r²SCAN+rVV10 single point with band energies (7 atoms, 4×4×4 k-mesh, bands at 11 k-points): 9 s on 4 vCPUs (Intel Xeon).", "r²SCAN single point, 2 runs (7 atoms): 8 s (4×4×4 k-mesh) and 13 s (245 k-points) on 4 vCPUs (Intel Xeon).", "r²SCAN single point with band energies, 2 runs (7 atoms, 4×4×4 k-mesh): 7 s (bands at 3 k-points) and 16 s (bands at 62 k-points) on 4 vCPUs (Intel Xeon).", "r²SCAN+SOC single point with band energies (7 atoms, 4×4×4 k-mesh, with a search for the band edges over many further k-points): 8 s on 16 vCPUs (AMD EPYC).", "Together these used 29 vCPU-minutes."]}}